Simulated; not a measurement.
{"material": "amorphous Si₄₆Ag₁₃Ge₁₀Te₃₁", "family": "selector and phase-change alloys", "design": {"base": "Si", "second": "Ag", "second_percent": 13, "third": "Ge", "third_percent": 10, "fourth": "Te", "fourth_percent": 31}, "nominal_atomic_percent": {"Ag": 13.0, "Ge": 10.0, "Si": 46.0, "Te": 31.0}, "method": "One cell of this glass, which learned potentials quenched from the melt and DFT then relaxed. One cell's values scatter about the glass's. The melts were cooled under a load, which was chosen to bring six trial glasses near their measured densities. So fast a quench leaves more disorder than a real glass has, and the composition may really crystallise or unmix. VASP then calculated the cells in r²SCAN+rVV10 at one k-point, without spin. A cell counts as relaxed if no force is over 0.15 eV/Å. A learned potential proposes how the ions follow a strain or a field, and directions in which it slides are pinned. That can leave one cell's modulus a fifth too high. The moduli are Voigt's averages, an upper bound. Neighbours are counted within 0.4 Å of the sum of their covalent radii but not across four-membered rings, and their means are over the atoms. The mean bond length averages each kind of bond's median. The formation energy is from the elements' crystals and molecules, whose runs had their own cutoff and k-meshes, with no correction. The electrons' responses are plain r²SCAN's. The spectrum is of independent electrons on a finer mesh, with the empty bands raised by HSE06's shift. Tauc's line is fitted where α is 100,000 to 400,000 per cm. The index is at 1550 nm, from that spectrum alone. The index leaves out the defects' absorption, below the Tauc gap or under 0.25 eV in r²SCAN. A nearly gapless cell's index can be a fifth from the others'.", "check_against_measurements": {"summary": "Against measurements on chalcogenide films and glasses, this method's mean error, and its root-mean-square error in a change, were: density 3% low and 4% (32 cases, and 1 with no value); Young's modulus 14% low and 20% (32 cases); index 7% high and 11% (18 cases); dielectric constant κ 4% high and 24% (8 cases, and 2 with no value); Tauc gap 22% low and 29% (27 cases). Over amorphous materials of all sorts, they were 1% high and 2% for 50 bond lengths, and 1% high and 13% for 53 coordination numbers. Between like materials the Tauc gap did no better than predicting no change. There were too few cases to judge dielectric constant κ. No formation energy or thermal conductivity was compared.", "properties": {"density": {"bar": "met", "least_change_taken_as_resolved": "10%"}, "Young's modulus": {"bar": "missed, with an error in a change of 20%, against a bar of 13% and 44% for predicting no change", "least_change_taken_as_resolved": "22%"}, "refractive index": {"bar": "missed, with an error in a change of 11%, against a bar of 3.5% and 22% for predicting no change", "least_change_taken_as_resolved": "13%"}, "mean bond length": {"bar": "missed, with an error in a change of 2.7% among films, against a bar of 2% and 22% for predicting no change", "least_change_taken_as_resolved": "4%"}, "mean coordination number": {"bar": "missed, with an error in a change of 13% (15% among films), against a bar of 10% and 69% for predicting no change", "least_change_taken_as_resolved": "17%"}}, "failed": {"Tauc gap, between like materials": "an error in a change of 29%, against a bar of 9% and 24% for predicting no change"}}, "atoms_in_the_cell": {"Ag": 12, "Ge": 10, "Si": 45, "Te": 30}, "density_g_per_cm3": 4.793, "youngs_modulus_gpa": 54.319, "mean_coordination": 3.979, "mean_bond_length_angstrom": 2.582, "formation_energy_ev_per_atom": 0.133, "refractive_index": 4.179, "tauc_gap_ev": 0.448, "bulk_modulus_gpa": 39.132, "shear_modulus_gpa": 21.408, "hse06_gap_between_levels_at_gamma_ev": 0.403, "failures": ["It gave no response to a field. Its gap in r²SCAN is under 0.25 eV, which is too narrow for a finite field."], "structure_from_the_learned_potential": {"cubic_cell_side_angstrom": 13.517, "positions_angstrom": {"Ag": [[8.882, 7.621, 0.179], [8.529, 7.485, 3.179], [8.817, 10.08, 1.911], [5.268, 0.745, 1.656], [2.762, 3.437, 0.93], [6.086, 10.774, 2.305], [0.734, 7.813, 6.137], [12.263, 2.024, 13.021], [9.399, 7.209, 5.923], [7.863, 12.951, 2.15], [11.11, 8.038, 1.96], [5.471, 5.765, 7.215]], "Ge": [[8.979, 0.031, 12.821], [7.274, 1.005, 5.276], [12.729, 9.171, 11.813], [5.702, 4.5, 10.982], [3.191, 7.395, 12.43], [0.146, 12.717, 11.056], [10.177, 2.34, 8.952], [1.359, 5.635, 7.66], [6.259, 3.044, 1.066], [8.422, 3.848, 0.316]], "Si": [[0.895, 9.874, 8.605], [6.066, 9.199, 6.059], [3.537, 6.219, 4.142], [2.456, 9.551, 4.204], [1.961, 7.5, 3.031], [9.616, 0.444, 10.501], [11.305, 0.954, 7.301], [9.611, 4.622, 8.049], [1.578, 7.356, 0.731], [3.053, 10.474, 7.906], [7.832, 7.982, 9.563], [13.46, 7.621, 8.577], [6.092, 4.34, 3.036], [0.874, 10.5, 10.87], [11.16, 12.15, 7.93], [4.023, 3.178, 9.886], [12.989, 7.05, 10.818], [1.367, 5.9, 11.5], [3.895, 0.966, 10.843], [4.634, 0.3, 7.501], [9.734, 6.619, 9.296], [6.939, 7.114, 5.41], [2.61, 12.811, 7.816], [8.615, 11.469, 5.436], [5.801, 6.627, 3.42], [7.214, 9.699, 8.066], [1.865, 0.34, 9.82], [0.801, 2.377, 9.38], [13.485, 1.84, 7.288], [3.698, 8.999, 6.181], [11.357, 12.385, 10.252], [0.02, 4.003, 6.353], [7.734, 5.098, 6.641], [6.452, 11.11, 4.729], [8.824, 11.448, 7.749], [3.283, 6.659, 6.444], [3.854, 13.445, 3.533], [5.563, 13.154, 9.578], [13.26, 11.414, 7.038], [0.932, 13.416, 6.386], [7.889, 13.157, 9.117], [1.994, 4.381, 9.748], [5.3, 13.102, 5.373], [10.736, 10.47, 11.523], [9.053, 13.35, 4.225]], "Te": [[8.332, 9.484, 11.609], [6.571, 12.562, 13.267], [0.298, 3.922, 3.84], [11.152, 1.073, 4.75], [7.619, 1.798, 7.812], [3.716, 3.696, 3.663], [5.133, 10.555, 9.562], [11.132, 4.79, 6.063], [3.102, 0.892, 13.292], [4.056, 2.843, 7.355], [10.718, 6.155, 11.559], [13.153, 6.681, 3.841], [0.314, 13.396, 0.056], [7.956, 3.535, 4.557], [3.291, 11.179, 2.446], [9.945, 5.479, 1.769], [10.582, 11.624, 0.288], [13.491, 10.186, 4.766], [1.393, 0.571, 3.978], [11.027, 8.432, 8.064], [2.932, 10.115, 12.186], [5.539, 6.894, 9.861], [6.232, 8.157, 1.388], [12.286, 3.182, 10.586], [13.282, 9.207, 0.83], [4.892, 4.981, 13.394], [0.54, 4.987, 0.255], [8.133, 3.701, 11.179], [10.072, 9.611, 4.423], [9.959, 1.831, 0.985]]}}, "structure_relaxed_by_dft": {"cubic_cell_side_angstrom": 13.507, "positions_angstrom": {"Ag": [[9.009, 7.545, 0.004], [8.539, 7.465, 3.087], [8.588, 9.982, 1.72], [5.149, 0.853, 1.832], [2.632, 3.137, 0.798], [5.894, 10.407, 2.415], [12.519, 7.671, 6.142], [12.155, 1.949, 12.995], [9.342, 7.357, 5.859], [7.569, 12.677, 2.363], [11.099, 8.107, 1.86], [5.651, 5.675, 7.163]], "Ge": [[9.011, 0.039, 12.939], [7.357, 1.006, 5.341], [12.727, 9.112, 11.714], [5.739, 4.496, 10.965], [3.332, 7.46, 12.386], [0.111, 12.719, 11.026], [10.213, 2.419, 9.014], [1.663, 5.672, 7.688], [6.301, 3.035, 1.068], [8.431, 3.949, 0.338]], "Si": [[0.93, 9.806, 8.575], [6.078, 9.252, 6.04], [3.584, 6.151, 4.122], [2.376, 9.504, 4.297], [2.036, 7.471, 3.044], [9.58, 0.564, 10.621], [11.311, 1.052, 7.31], [9.725, 4.706, 8.061], [1.701, 7.339, 0.712], [3.064, 10.479, 7.886], [7.763, 8.022, 9.599], [0.18, 7.54, 8.3], [6.158, 4.33, 3.053], [0.875, 10.503, 10.822], [11.14, 12.22, 7.956], [4.092, 3.12, 9.904], [13.112, 7.066, 10.553], [1.477, 5.951, 11.429], [3.925, 0.885, 10.824], [4.677, 0.293, 7.499], [9.694, 6.72, 9.312], [6.863, 7.123, 5.404], [2.638, 12.807, 7.774], [8.64, 11.52, 5.458], [5.813, 6.606, 3.377], [7.193, 9.758, 8.087], [1.87, 0.318, 9.811], [0.853, 2.389, 9.418], [0.02, 1.888, 7.317], [3.731, 8.972, 6.198], [11.302, 12.441, 10.284], [0.229, 4.053, 6.419], [7.949, 5.176, 6.56], [6.513, 11.148, 4.673], [8.791, 11.516, 7.762], [3.52, 6.595, 6.43], [3.774, 13.393, 3.626], [5.584, 13.134, 9.59], [13.216, 11.352, 7.092], [0.882, 13.387, 6.441], [7.903, 13.217, 9.211], [2.107, 4.374, 9.741], [5.345, 13.101, 5.377], [10.736, 10.479, 11.556], [9.094, 13.372, 4.199]], "Te": [[8.292, 9.578, 11.659], [6.51, 12.819, 13.305], [0.425, 3.786, 3.9], [11.177, 1.155, 4.75], [7.591, 1.851, 7.873], [3.764, 3.611, 3.619], [5.102, 10.534, 9.591], [11.292, 4.912, 6.119], [3.149, 0.555, 13.304], [4.08, 2.838, 7.356], [10.851, 6.222, 11.49], [13.243, 6.561, 3.691], [0.222, 13.346, 0.075], [8.115, 3.562, 4.529], [3.211, 11.091, 2.512], [10.043, 5.495, 1.795], [10.6, 11.475, 0.425], [13.386, 10.139, 4.786], [1.247, 0.418, 3.991], [10.587, 8.749, 8.091], [2.917, 10.194, 12.175], [5.446, 6.875, 9.78], [6.244, 7.956, 1.235], [12.335, 3.214, 10.641], [13.343, 9.118, 0.754], [4.697, 4.77, 13.343], [0.59, 5.015, 0.214], [8.288, 4.112, 11.189], [9.97, 9.629, 4.228], [9.923, 1.9, 1.044]]}}, "run_times": ["melt and quench on the learned potential PET-MAD-S 1.6 (with VASP's single points, to correct its pressure), 6 runs (97 to 103 atoms): 2,835 to 6,716 s each on 4 vCPUs (AMD EPYC, Intel Xeon).", "r²SCAN+rVV10 relaxation in VASP, 6 runs (97 to 103 atoms): 607 to 1,175 s each on 16 vCPUs (AMD EPYC).", "a step, with no result, 4 runs: 60 to 102 s each on 16 vCPUs (AMD EPYC, Intel Xeon).", "r²SCAN+rVV10 elastic constants in VASP, 6 runs (97 to 103 atoms): 573 to 1,263 s each on 16 vCPUs (AMD EPYC, Intel Xeon).", "HSE06 levels in VASP, 4 runs (97 to 103 atoms): 115 to 189 s each on 16 vCPUs (AMD EPYC, Intel Xeon).", "r²SCAN optical spectrum in VASP, 4 runs (97 to 103 atoms): 397 to 534 s each on 16 vCPUs (AMD EPYC, Intel Xeon)."]}